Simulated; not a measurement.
{"formula": "ScNi3Si2", "space_group": "C2/m", "property": "orbital make-up of the electronic states", "method": {"name": "r²SCAN, with Löwdin's projections of the states", "program": "our DFT code", "known_error": "In our tests on 61 crystals, our DFT code and VASP agreed within 0.05 eV on a centre and 1 point on a share nine times in ten, but another choice of orbitals often changes a share by 10 to 60% of itself, and typically moves a centre by 0.1 eV, or by 0.3 for an early metal's d and 0.7 for a metal's p."}, "notes": ["Our DFT code projects the states on free atoms' orbitals, made orthogonal by Löwdin's method, and our own script averages over energy, so counts and shares are approximate.", "A shell's centre is the mean energy of the middle 80% of its filled states, over all its element's atoms, and its marks are the means around their 10% and 90% points. Its count includes its share of the bonds, so a formally empty shell has one too.", "Energies are from the Fermi level, and states are counted down to −12 eV, or −17 for Sc 3d and Si 3p. A shell may have gaps between its marks, so its centre is a mean and needn't be a level. Weight in a distant band can pull a mark far out, and the centre too.", "Densities of states are of both spins, and are converged to about 5%, except beside narrow peaks and in dips. Those at the Fermi level are averaged over about 0.1 eV, so beside a steep edge they take in its tail.", "The rest of the states lies in shells that aren't named, such as most elements' outer s, or in no orbital, as between the atoms. Most metals' empty p shells aren't projected on, so their neighbours' counts and shares take in part of that weight.", "The d shell of Sc is wide enough to take in part of the neighbours' states, so its weight in the filled states and at the Fermi level can be too high."], "caution": "The crystal's structure or ground state is in some doubt; see the notes after the results.", "values": {"filled_shells": {"Sc 3d": {"electrons_per_atom": 1.9, "centre_eV": -2.42, "lower_mark_eV": -6.6, "upper_mark_eV": -0.4}, "Ni 3d": {"electrons_per_atom": 8.9, "centre_eV": -2.48, "lower_mark_eV": -4.2, "upper_mark_eV": -1.2}, "Si 3p": {"electrons_per_atom": 3.2, "centre_eV": -4.0, "lower_mark_eV": -6.7, "upper_mark_eV": -1.0}}, "states_at_the_fermi_level_per_eV_per_atom": 0.5, "mean_states_per_eV_per_atom_in_ranges_from_the_fermi_level": {"−1.5 to 0 eV": 0.7, "−0.3 to 0 eV": 0.52, "0 to 0.3 eV": 0.53, "0 to 1.5 eV": 0.43}, "shares_at_the_fermi_level_percent": {"Ni 3d": 50, "Si 3p": 22, "Sc 3d": 20, "the rest": 8}, "states_at_the_fermi_level_per_eV_per_atom_of_its_element": {"Sc 3d": 0.61, "Ni 3d": 0.5, "Si 3p": 0.33}}, "structure": {"cell": {"a": 14.938, "b": 3.65, "c": 9.024, "beta": 108.02}, "sites": [["Sc", "2a", 0, 0, 0], ["Sc", "4i", 0.1556, 0, 0.6962], ["Ni", "2d", 0, 0.5, 0.5], ["Ni", "4i", 0.0437, 0, 0.3369], ["Ni", "4i", 0.2159, 0, 0.3924], ["Ni", "4i", 0.3202, 0, 0.0308], ["Ni", "4i", 0.38, 0, 0.8015], ["Si", "4i", 0.199, 0, 0.133], ["Si", "4i", 0.3616, 0, 0.5461], ["Si", "4i", 0.463, 0, 0.2203]], "relaxed_in": "r²SCAN", "starting_structure": "a calculated one from the Alexandria database"}, "ground_state": {"method": "r²SCAN", "program": "our DFT code", "energy_above_hull_meV_per_atom": 7, "magnetic_order": "ferromagnetic", "kind_of_order_is_decided_in_this_method": false}, "notes_on_the_results": {"notes": ["Within 1.5 eV of the Fermi level the density of states, per eV and atom and averaged over about 0.1 eV, is highest (1.66) at the lower end of that range. Within 1.5 eV of the Fermi level it is lowest (0.31) at +1.25 eV.", "The remaining notes are on the crystal's structure and ground state.", "The magnetic order is undecided, since the lowest states are too close to rank with confidence. DFT often gives a metal weak moments that the real one lacks, so this one's may not be real."]}, "run_times": {"this_property": ["Our DFT code, r²SCAN single point with density of states (18 atoms, 400 k-points, 2,888-point k-mesh for the density of states, spin-polarised): 6.9 min on 16 vCPUs (Intel Xeon)."]}}